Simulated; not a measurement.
{"formula": "C15H12BF4N3O", "space_group": "P-1", "property": "orbital make-up of the electronic states", "method": {"name": "r²SCAN+rVV10, with Löwdin's projections of the states", "program": "our DFT code", "known_error": "In our tests on 61 crystals, our DFT code and VASP agreed within 0.05 eV on a centre and 1 point on a share nine times in ten, but another choice of orbitals often changes a share by 10 to 60% of itself, and typically moves a centre by 0.1 eV, or by 0.3 for an early metal's d and 0.7 for a metal's p."}, "notes": ["Our DFT code projects the states on free atoms' orbitals, made orthogonal by Löwdin's method, and our own script averages over energy, so counts and shares are approximate.", "A shell's centre is the mean energy of the middle 80% of its filled states, over all its element's atoms, and its marks are the means around their 10% and 90% points. Its count includes its share of the bonds, so a formally empty shell has one too.", "Energies are from the valence-band top, and states are counted down to −12 eV. A shell may have gaps between its marks, so its centre is a mean and needn't be a level. Weight in a distant band can pull a mark far out, and the centre too.", "The shares of the highest filled and the lowest empty state are means over any states that are degenerate with them. Those within 0.3 eV can differ, since a flatter band nearby can outweigh that state.", "The rest of the states lies in shells that aren't named, such as most elements' outer s, or in no orbital, as between the atoms.", "The remaining notes are on the crystal's structure and ground state.", "In a crystal of molecules, the gap in r²SCAN+rVV10 was typically 35 to 45% narrower than by G₀W₀ in our tests."], "caution": "Some of these results are doubtful; see the notes after them.", "structure": {"cell": {"a": 8.151, "b": 8.35, "c": 10.382, "alpha": 87.06, "beta": 70.27, "gamma": 80}, "sites": [["C", "2i", 0.0013, 0.2207, 0.1887], ["C", "2i", 0.0332, 0.6334, 0.6071], ["C", "2i", 0.0327, 0.2249, 0.3127], ["C", "2i", 0.0904, 0.6435, 0.8547], ["C", "2i", 0.1262, 0.4987, 0.6504], ["C", "2i", 0.1377, 0.0843, 0.356], ["C", "2i", 0.1539, 0.5028, 0.7754], ["C", "2i", 0.1769, 0.9308, 0.2908], ["C", "2i", 0.2669, 0.611, 0.1532], ["C", "2i", 0.28, 0.8024, 0.328], ["C", "2i", 0.3122, 0.4556, 0.098], ["C", "2i", 0.32, 0.6437, 0.2618], ["C", "2i", 0.3467, 0.8269, 0.437], ["C", "2i", 0.4087, 0.3322, 0.1509], ["C", "2i", 0.4589, 0.3682, 0.2588], ["H", "2i", 0.0105, 0.6312, 0.5104], ["H", "2i", 0.0503, 0.1144, 0.123], ["H", "2i", 0.1084, 0.6499, 0.9527], ["H", "2i", 0.1211, 0.9162, 0.2122], ["H", "2i", 0.1777, 0.3892, 0.5878], ["H", "2i", 0.193, 0.7075, 0.1118], ["H", "2i", 0.2231, 0.3958, 0.8099], ["H", "2i", 0.2732, 0.4281, 0.0129], ["H", "2i", 0.325, 0.9989, 0.5786], ["H", "2i", 0.4464, 0.2106, 0.1081], ["H", "2i", 0.4533, 0.5521, 0.3886], ["H", "2i", 0.4667, 0.7188, 0.6926], ["B", "2i", 0.276, 0.0599, 0.8583], ["O", "2i", 0.4452, 0.7243, 0.4806], ["N", "2i", 0.1931, 0.1059, 0.4587], ["N", "2i", 0.289, 0.9792, 0.4959], ["N", "2i", 0.414, 0.52, 0.3098], ["F", "2i", 0.1146, 0.1319, 0.8449], ["F", "2i", 0.2521, 0.9374, 0.9562], ["F", "2i", 0.357, 0.1773, 0.8939], ["F", "2i", 0.3888, 0.9905, 0.7298]], "relaxed_in": "r²SCAN+rVV10", "starting_structure": "a measured one from the Crystallography Open Database"}, "values": {"filled_shells": {"C 2p": {"electrons_per_atom": 2.7, "centre_eV": -4.94, "lower_mark_eV": -9.3, "upper_mark_eV": -1.3}, "H 1s": {"electrons_per_atom": 0.6, "centre_eV": -6.12, "lower_mark_eV": -10.0, "upper_mark_eV": -3.1}, "B 2p": {"electrons_per_atom": 0.8, "centre_eV": -6.49, "lower_mark_eV": -7.0, "upper_mark_eV": -5.5}, "O 2p": {"electrons_per_atom": 4.7, "centre_eV": -3.41, "lower_mark_eV": -6.9, "upper_mark_eV": -0.8}, "N 2p": {"electrons_per_atom": 3.2, "centre_eV": -5.83, "lower_mark_eV": -10.7, "upper_mark_eV": -1.4}, "F 2p": {"electrons_per_atom": 5.6, "centre_eV": -4.28, "lower_mark_eV": -7.2, "upper_mark_eV": -2.7}}, "shares_within_0.3_eV_of_the_valence_band_top_percent": {"C 2p": 64, "N 2p": 24, "O 2p": 11, "the rest": 1}, "shares_within_0.3_eV_of_the_conduction_band_bottom_percent": {"C 2p": 62, "N 2p": 35, "the rest": 3}, "shares_of_the_highest_filled_state_percent": {"C 2p": 63, "N 2p": 25, "O 2p": 11, "the rest": 1}, "shares_of_the_lowest_empty_state_percent": {"C 2p": 64, "N 2p": 33, "the rest": 3}}, "ground_state": {"method": "r²SCAN+rVV10", "program": "our DFT code", "energy_above_hull_meV_per_atom": 229, "magnetic_order": "none"}, "notes_on_the_results": {"notes": ["What a shell has below the lowest energy that is counted, as in the 2s bands of N, O and F, is left out, so its count can be short. That limit may run through a band here, so the marks and centres of N 2p may depend on it."]}, "run_times": {"this_property": ["Our DFT code, r²SCAN+rVV10 single point with density of states (72 atoms, 36 k-points, 336-point k-mesh for the density of states): 5.1 min on 16 vCPUs (Intel Xeon)."]}}